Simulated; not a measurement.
{"material": "amorphous Zn₅₁Ga₄₉ oxide", "nominal_atomic_percent": {"Ga": 21.83, "O": 55.46, "Zn": 22.72}, "how_its_cells_were_made": "The learned potential PET-MAD-S 1.6 cooled 6 melts of about 101 atoms (starting temperature 2600 to 3300 K) at 58 to 72 K/ps, with its pressure corrected to DFT's, to 45% of their starting temperature, and then to 300 K in a few ps. VASP, in r²SCAN+rVV10 without spin, then relaxed each glass's atoms and volume at 0 K. Springs kept the hot anions from pairing. So fast a quench leaves more disorder than a real glass has, and the composition may really crystallise or unmix.", "cell": "Number 4 of 6. One cell's values scatter about the glass's.", "atoms_in_the_cell": {"Ga": 22, "O": 56, "Zn": 23}, "structure": {"method": "A learned potential's quench, last relaxed in r²SCAN+rVV10 by our DFT code.", "cubic_cell_side_angstrom": 10.613, "positions_angstrom": {"Ga": [[9.47, 9.14, 6.32], [5.73, 7.87, 3.2], [5.58, 4.85, 4.13], [1.61, 7.1, 2.34], [1.57, 5.3, 8.27], [10.31, 0.66, 0.87], [5.51, 8.97, 0.04], [2.02, 7.96, 7.18], [3.63, 3.62, 6.46], [7.56, 7.06, 5.45], [4.24, 6.16, 1.25], [0.35, 10.29, 3.67], [8.74, 9.14, 10.52], [2.77, 1.75, 4.12], [8.16, 3.78, 5.52], [2.74, 9.71, 1.67], [9.23, 3.22, 0.12], [4.8, 8.54, 6.42], [4.16, 1.18, 10.28], [4.87, 3.13, 1.85], [1.47, 0.22, 6.72], [4.03, 4.08, 9.56]], "O": [[1.81, 8.02, 9.08], [4.98, 8.92, 8.83], [7.16, 2.53, 6.37], [7.47, 7.83, 3.83], [0.53, 9.24, 7.04], [6.04, 3.33, 3.22], [0.22, 1.15, 2.63], [2.46, 0.56, 8.31], [3.94, 7.02, 7.23], [4.0, 10.12, 0.32], [3.98, 4.74, 5.05], [3.2, 2.85, 2.61], [6.5, 7.69, 6.79], [3.71, 1.92, 5.8], [8.16, 2.43, 9.21], [1.46, 3.19, 4.55], [0.2, 7.16, 1.18], [10.57, 5.35, 9.11], [6.0, 9.11, 1.89], [8.31, 4.79, 0.56], [4.61, 8.27, 4.56], [1.02, 6.17, 3.84], [9.24, 9.73, 1.57], [9.53, 9.7, 4.58], [1.57, 0.46, 4.9], [9.94, 10.3, 9.66], [2.64, 5.38, 1.88], [8.28, 10.29, 7.12], [1.43, 10.48, 0.65], [7.09, 9.93, 10.06], [0.18, 1.55, 7.21], [0.11, 2.18, 10.26], [9.2, 7.27, 6.27], [4.81, 4.1, 7.86], [4.94, 4.42, 0.53], [5.34, 6.11, 2.79], [7.19, 5.23, 8.37], [5.29, 1.61, 8.91], [6.97, 5.28, 5.29], [0.06, 3.93, 1.57], [1.33, 6.34, 6.78], [2.98, 9.33, 6.38], [3.56, 0.18, 3.13], [7.02, 0.51, 3.74], [5.44, 7.01, 0.02], [1.54, 8.96, 3.12], [2.98, 2.68, 10.26], [2.03, 3.65, 7.5], [5.47, 1.57, 1.07], [8.72, 7.47, 9.81], [8.86, 3.21, 3.98], [2.93, 5.55, 9.51], [8.51, 1.79, 1.16], [9.66, 4.55, 6.33], [3.23, 7.85, 1.6], [5.59, 10.27, 6.52]], "Zn": [[6.73, 9.49, 8.06], [7.22, 6.07, 10.2], [8.14, 9.58, 3.13], [9.04, 5.6, 7.98], [5.63, 6.0, 7.49], [7.09, 1.28, 10.45], [0.45, 3.16, 6.21], [10.58, 2.98, 3.25], [9.24, 1.02, 8.33], [3.79, 7.4, 9.21], [7.7, 2.17, 2.88], [1.41, 2.17, 8.89], [2.42, 4.8, 3.82], [7.01, 0.71, 5.69], [4.3, 0.75, 7.39], [10.6, 6.15, 5.39], [1.34, 9.86, 9.47], [1.9, 3.6, 1.17], [3.01, 9.33, 4.41], [0.14, 7.17, 9.88], [9.79, 5.63, 1.38], [5.44, 0.25, 2.65], [6.68, 3.17, 8.16]]}}, "density": {"method": "The volume that VASP's r²SCAN+rVV10 gave after the learned potential's quench.", "known_error": "It was 4% from the measured density (root mean square) in 45 oxide glasses and dense films.", "g_per_cm3": 5.46}, "thermal_conductivity": {"method": "Calculated by the harmonic theory of Allen and Feldman, in r²SCAN+rVV10 without spin, by our plane-wave PAW DFT code. That relaxed the cell's atoms again at its volume, to 0.003 eV/Å, and found its force constants by perturbation theory, at 500 eV and Γ. They were interpolated to 4×4×4 wavevectors, with the long-ranged forces of the Born charges. A mode's diffusivity sums its couplings to the others by the heat flux, and we gave that sum's delta function a Gaussian's standard deviation of 1 meV, which is four spacings of the lower half of the modes. The modes have Bose–Einstein statistics, and the structure is frozen at every temperature. Anharmonicity, the long free paths of sound waves, any electrons' heat and a film's interfaces are left out.", "known_error": "It usually reads low, and it failed its check on films. For about 55 bulk oxide glasses at room temperature, it gave a median 0.8 of the measured value, and 0.65 to 1.1 for eight in ten. About a quarter of those were measured as diffusivities, which we multiplied by our own heat capacities. For 19 oxide and nitride films the median was 0.8 too, but that range was 0.5 to 1.6, and it predicted the changes between one laboratory's films no better than assuming none. In–Zn and In–Ga–Zn oxides read 0.45 to 0.75, and no oxide of Hf or Zr could be checked. Other temperatures are nearly unchecked, and the cold values can be much lower still, as Si₃N₄'s was at 100 K.", "cautions": ["Some of these results are doubtful; see the notes after them."], "at_300_k_w_per_m_k": 0.863, "along_x_y_and_z_at_300_k_w_per_m_k": [0.882, 0.853, 0.853], "by_temperature_w_per_m_k": {"100 K": 0.503, "150 K": 0.653, "200 K": 0.751, "250 K": 0.817, "300 K": 0.863, "400 K": 0.918, "500 K": 0.948, "600 K": 0.966}, "notes_on_the_results": {"cautions": ["In this cell, the Bragg reflections are near or over our limit for a glass, so there may be some crystalline order."]}}, "dielectric_response": {"method": "Perturbation theory in r²SCAN+rVV10 by our DFT code, on a shifted 2×2×2 mesh, with the ions' part from the harmonic modes at Γ. One soft mode can dominate that part in a cell.", "known_error": "These weren't themselves checked against measurements. In 356 oxide cells both constants were a median 2% above those of a method in VASP, whose static constant erred by about 25% against measured oxides. That one was 1.6 to 1.8 times too high for five of nine films with much La or Zr, and only 0.4 to 0.6 of the four highest measured constants, those of Nb₂O₅, SrTa₂O₆, LaLuO₃ and a bismuth borate.", "electronic_dielectric_constant": 3.85, "static_dielectric_constant": 13.1, "mean_born_charges_e": {"Ga": 2.91, "O": -2.02, "Zn": 2.13}}, "run_times": ["r²SCAN+rVV10 relaxation, perturbation theory with a field and Allen–Feldman sums in our DFT code (101 atoms): 593 s on 16 vCPUs (AMD EPYC)."]}